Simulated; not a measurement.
{"series": "A molecule breaks one of a surface atom's bonds (the etchant: HCl; the proton's relay: none; the surface: Si(100)-(2×1), with one Cl on each dimer atom; the site: 1; the atom's end groups: Cl; the atom's bonds to the solid: 3; the kind of bond: one to the solid)", "what_changes": "the bond", "about": "These values are gathered from the members' own records, and the series may have further members that aren't given here. A pair of members is compared in the methods that have both. The methods disagree on it if two put it in opposite orders, each by more than any stated margin, and it's otherwise too close to tell if one is within that margin. Signs are counted likewise. A percentage is null where the mean size is within the margin. Agreement between methods doesn't show that they're right.", "quantities": [{"quantity": "the barrier from the lowest earlier minimum on the surface to the saddle, in eV", "methods_and_checks": ["Plane-wave PAW DFT on slabs in the DFT code, with no zero-point terms. A learned potential proposed the structures, r²SCAN+rVV10 converged them, and any other method is a single point on those. Where 17 saddles from the same search were set against experiments, mostly for small molecules on silicon and metals, r²SCAN+rVV10's energy from the gas was off by 0.38 eV on average (70% of their mean size), and too low in 16. Against seven measured activation energies of eliminations from silanes, halodisilanes and germanes in the gas, r²SCAN+rVV10 with zero-point terms was off by 0.18 eV on average (8%), and missed our mark on the changes between like reactions (0.28 eV off, or about 100% of their mean size). On those molecules ωB97M-V (7%) and CCSD(T) (5%) met our marks. The highest step of one atom's removal didn't predict the measured activation energies of eight whole etches of Si and SiO₂, and missed our mark. Three of those, all by halogens or their atoms, had a stage for which no path to a stable product was found, and the other five were off by 0.8 eV on average (about 80%). RPBE has no dispersion term, so can put a state that dispersion binds, as it does a large adsorbed molecule, far too high. The methods' agreement is therefore also counted without it. A value “on a cluster” is a hybrid's on the slab, corrected to the named method on a cluster that is cut from it, and so isn't independent of that hybrid's."], "members": [{"member": "to *Si (a back bond)", "r²SCAN+rVV10": 1.65, "CCSD(T) on a cluster": 1.9, "HSE06-D3(BJ)": 1.71, "rev-vdW-DF2": 1.53, "RPBE": 2.2, "ωB97M-V": 1.81}, {"member": "to *SiCl (a dimer bond)", "note": "Its own record lists a doubt.", "r²SCAN+rVV10": 1.67, "CCSD(T) on a cluster": 1.94, "HSE06-D3(BJ)": 1.83, "rev-vdW-DF2": 1.58, "RPBE": 2.27, "ωB97M-V": 1.89}], "agreement": {"margin": 0.03, "all methods but CCSD(T) on a cluster and RPBE": {"on_each_member's_sign": {"agree": 2, "disagree": 0}, "on_each_pair's_order": {"agree": 0, "disagree": 0, "too_close_to_tell": 1}}, "all methods": {"on_each_member's_sign": {"agree": 2, "disagree": 0}, "on_each_pair's_order": {"agree": 0, "disagree": 0, "too_close_to_tell": 1}}, "HSE06-D3(BJ) against r²SCAN+rVV10": {"on_each_member's_sign": {"agree": 2, "disagree": 0}, "on_each_pair's_order": {"agree": 0, "disagree": 0, "too_close_to_tell": 1}, "mean_difference": 0.11, "mean_absolute_difference_as_percent_of_the_mean_size": 6.6, "mean_absolute_difference_in_changes_between_members_as_percent_of_their_mean_size": null}, "rev-vdW-DF2 against r²SCAN+rVV10": {"on_each_member's_sign": {"agree": 2, "disagree": 0}, "on_each_pair's_order": {"agree": 0, "disagree": 0, "too_close_to_tell": 1}, "mean_difference": -0.105, "mean_absolute_difference_as_percent_of_the_mean_size": 6.3, "mean_absolute_difference_in_changes_between_members_as_percent_of_their_mean_size": null}, "ωB97M-V against r²SCAN+rVV10": {"on_each_member's_sign": {"agree": 2, "disagree": 0}, "on_each_pair's_order": {"agree": 0, "disagree": 0, "too_close_to_tell": 1}, "mean_difference": 0.19, "mean_absolute_difference_as_percent_of_the_mean_size": 11.4, "mean_absolute_difference_in_changes_between_members_as_percent_of_their_mean_size": null}, "CCSD(T) on a cluster against r²SCAN+rVV10": {"on_each_member's_sign": {"agree": 2, "disagree": 0}, "on_each_pair's_order": {"agree": 0, "disagree": 0, "too_close_to_tell": 1}, "mean_difference": 0.26, "mean_absolute_difference_as_percent_of_the_mean_size": 15.7, "mean_absolute_difference_in_changes_between_members_as_percent_of_their_mean_size": null}, "RPBE against r²SCAN+rVV10": {"on_each_member's_sign": {"agree": 2, "disagree": 0}, "on_each_pair's_order": {"agree": 0, "disagree": 0, "too_close_to_tell": 1}, "mean_difference": 0.575, "mean_absolute_difference_as_percent_of_the_mean_size": 34.6, "mean_absolute_difference_in_changes_between_members_as_percent_of_their_mean_size": null}}}, {"quantity": "the largest rise on the whole way from the reactants to the products, any desorption included, in eV", "methods_and_checks": ["Plane-wave PAW DFT on slabs in the DFT code, with no zero-point terms. A learned potential proposed the structures, r²SCAN+rVV10 converged them, and any other method is a single point on those. Where 17 saddles from the same search were set against experiments, mostly for small molecules on silicon and metals, r²SCAN+rVV10's energy from the gas was off by 0.38 eV on average (70% of their mean size), and too low in 16. Against seven measured activation energies of eliminations from silanes, halodisilanes and germanes in the gas, r²SCAN+rVV10 with zero-point terms was off by 0.18 eV on average (8%), and missed our mark on the changes between like reactions (0.28 eV off, or about 100% of their mean size). On those molecules ωB97M-V (7%) and CCSD(T) (5%) met our marks. The highest step of one atom's removal didn't predict the measured activation energies of eight whole etches of Si and SiO₂, and missed our mark. Three of those, all by halogens or their atoms, had a stage for which no path to a stable product was found, and the other five were off by 0.8 eV on average (about 80%). RPBE has no dispersion term, so can put a state that dispersion binds, as it does a large adsorbed molecule, far too high. The methods' agreement is therefore also counted without it. A value “on a cluster” is a hybrid's on the slab, corrected to the named method on a cluster that is cut from it, and so isn't independent of that hybrid's."], "members": [{"member": "to *Si (a back bond)", "r²SCAN+rVV10": 1.65, "CCSD(T) on a cluster": 1.9, "HSE06-D3(BJ)": 1.71, "rev-vdW-DF2": 1.53, "RPBE": 2.28, "ωB97M-V": 1.81}, {"member": "to *SiCl (a dimer bond)", "note": "Its own record lists a doubt.", "r²SCAN+rVV10": 1.67, "CCSD(T) on a cluster": 1.94, "HSE06-D3(BJ)": 1.83, "rev-vdW-DF2": 1.58, "RPBE": 2.32, "ωB97M-V": 1.89}], "agreement": {"margin": 0.03, "all methods but CCSD(T) on a cluster and RPBE": {"on_each_member's_sign": {"agree": 2, "disagree": 0}, "on_each_pair's_order": {"agree": 0, "disagree": 0, "too_close_to_tell": 1}}, "all methods": {"on_each_member's_sign": {"agree": 2, "disagree": 0}, "on_each_pair's_order": {"agree": 0, "disagree": 0, "too_close_to_tell": 1}}, "HSE06-D3(BJ) against r²SCAN+rVV10": {"on_each_member's_sign": {"agree": 2, "disagree": 0}, "on_each_pair's_order": {"agree": 0, "disagree": 0, "too_close_to_tell": 1}, "mean_difference": 0.11, "mean_absolute_difference_as_percent_of_the_mean_size": 6.6, "mean_absolute_difference_in_changes_between_members_as_percent_of_their_mean_size": null}, "rev-vdW-DF2 against r²SCAN+rVV10": {"on_each_member's_sign": {"agree": 2, "disagree": 0}, "on_each_pair's_order": {"agree": 0, "disagree": 0, "too_close_to_tell": 1}, "mean_difference": -0.105, "mean_absolute_difference_as_percent_of_the_mean_size": 6.3, "mean_absolute_difference_in_changes_between_members_as_percent_of_their_mean_size": null}, "ωB97M-V against r²SCAN+rVV10": {"on_each_member's_sign": {"agree": 2, "disagree": 0}, "on_each_pair's_order": {"agree": 0, "disagree": 0, "too_close_to_tell": 1}, "mean_difference": 0.19, "mean_absolute_difference_as_percent_of_the_mean_size": 11.4, "mean_absolute_difference_in_changes_between_members_as_percent_of_their_mean_size": null}, "CCSD(T) on a cluster against r²SCAN+rVV10": {"on_each_member's_sign": {"agree": 2, "disagree": 0}, "on_each_pair's_order": {"agree": 0, "disagree": 0, "too_close_to_tell": 1}, "mean_difference": 0.26, "mean_absolute_difference_as_percent_of_the_mean_size": 15.7, "mean_absolute_difference_in_changes_between_members_as_percent_of_their_mean_size": null}, "RPBE against r²SCAN+rVV10": {"on_each_member's_sign": {"agree": 2, "disagree": 0}, "on_each_pair's_order": {"agree": 0, "disagree": 0, "too_close_to_tell": 1}, "mean_difference": 0.64, "mean_absolute_difference_as_percent_of_the_mean_size": 38.6, "mean_absolute_difference_in_changes_between_members_as_percent_of_their_mean_size": null}}}, {"quantity": "the saddle's energy from the gas, in eV", "methods_and_checks": ["Plane-wave PAW DFT on slabs in the DFT code, with no zero-point terms. A learned potential proposed the structures, r²SCAN+rVV10 converged them, and any other method is a single point on those. Where 17 saddles from the same search were set against experiments, mostly for small molecules on silicon and metals, r²SCAN+rVV10's energy from the gas was off by 0.38 eV on average (70% of their mean size), and too low in 16. Against seven measured activation energies of eliminations from silanes, halodisilanes and germanes in the gas, r²SCAN+rVV10 with zero-point terms was off by 0.18 eV on average (8%), and missed our mark on the changes between like reactions (0.28 eV off, or about 100% of their mean size). On those molecules ωB97M-V (7%) and CCSD(T) (5%) met our marks. The highest step of one atom's removal didn't predict the measured activation energies of eight whole etches of Si and SiO₂, and missed our mark. Three of those, all by halogens or their atoms, had a stage for which no path to a stable product was found, and the other five were off by 0.8 eV on average (about 80%). RPBE has no dispersion term, so can put a state that dispersion binds, as it does a large adsorbed molecule, far too high. The methods' agreement is therefore also counted without it. A value “on a cluster” is a hybrid's on the slab, corrected to the named method on a cluster that is cut from it, and so isn't independent of that hybrid's."], "members": [{"member": "to *Si (a back bond)", "r²SCAN+rVV10": 1.49, "CCSD(T) on a cluster": 1.74, "HSE06-D3(BJ)": 1.54, "rev-vdW-DF2": 1.39, "RPBE": 2.28, "ωB97M-V": 1.66}, {"member": "to *SiCl (a dimer bond)", "note": "Its own record lists a doubt.", "r²SCAN+rVV10": 1.51, "CCSD(T) on a cluster": 1.79, "HSE06-D3(BJ)": 1.66, "rev-vdW-DF2": 1.44, "RPBE": 2.32, "ωB97M-V": 1.74}], "agreement": {"margin": 0.03, "all methods but CCSD(T) on a cluster and RPBE": {"on_each_member's_sign": {"agree": 2, "disagree": 0}, "on_each_pair's_order": {"agree": 0, "disagree": 0, "too_close_to_tell": 1}}, "all methods": {"on_each_member's_sign": {"agree": 2, "disagree": 0}, "on_each_pair's_order": {"agree": 0, "disagree": 0, "too_close_to_tell": 1}}, "HSE06-D3(BJ) against r²SCAN+rVV10": {"on_each_member's_sign": {"agree": 2, "disagree": 0}, "on_each_pair's_order": {"agree": 0, "disagree": 0, "too_close_to_tell": 1}, "mean_difference": 0.1, "mean_absolute_difference_as_percent_of_the_mean_size": 6.7, "mean_absolute_difference_in_changes_between_members_as_percent_of_their_mean_size": null}, "rev-vdW-DF2 against r²SCAN+rVV10": {"on_each_member's_sign": {"agree": 2, "disagree": 0}, "on_each_pair's_order": {"agree": 0, "disagree": 0, "too_close_to_tell": 1}, "mean_difference": -0.085, "mean_absolute_difference_as_percent_of_the_mean_size": 5.7, "mean_absolute_difference_in_changes_between_members_as_percent_of_their_mean_size": null}, "ωB97M-V against r²SCAN+rVV10": {"on_each_member's_sign": {"agree": 2, "disagree": 0}, "on_each_pair's_order": {"agree": 0, "disagree": 0, "too_close_to_tell": 1}, "mean_difference": 0.2, "mean_absolute_difference_as_percent_of_the_mean_size": 13.3, "mean_absolute_difference_in_changes_between_members_as_percent_of_their_mean_size": null}, "CCSD(T) on a cluster against r²SCAN+rVV10": {"on_each_member's_sign": {"agree": 2, "disagree": 0}, "on_each_pair's_order": {"agree": 0, "disagree": 0, "too_close_to_tell": 1}, "mean_difference": 0.265, "mean_absolute_difference_as_percent_of_the_mean_size": 17.7, "mean_absolute_difference_in_changes_between_members_as_percent_of_their_mean_size": null}, "RPBE against r²SCAN+rVV10": {"on_each_member's_sign": {"agree": 2, "disagree": 0}, "on_each_pair's_order": {"agree": 0, "disagree": 0, "too_close_to_tell": 1}, "mean_difference": 0.8, "mean_absolute_difference_as_percent_of_the_mean_size": 53.3, "mean_absolute_difference_in_changes_between_members_as_percent_of_their_mean_size": null}}}, {"quantity": "the adsorption energy, in eV", "methods_and_checks": ["Plane-wave PAW DFT on slabs in the DFT code, with no zero-point terms. A learned potential proposed the structures, r²SCAN+rVV10 converged them, and any other method is a single point on those. Where 17 saddles from the same search were set against experiments, mostly for small molecules on silicon and metals, r²SCAN+rVV10's energy from the gas was off by 0.38 eV on average (70% of their mean size), and too low in 16. Against seven measured activation energies of eliminations from silanes, halodisilanes and germanes in the gas, r²SCAN+rVV10 with zero-point terms was off by 0.18 eV on average (8%), and missed our mark on the changes between like reactions (0.28 eV off, or about 100% of their mean size). On those molecules ωB97M-V (7%) and CCSD(T) (5%) met our marks. The highest step of one atom's removal didn't predict the measured activation energies of eight whole etches of Si and SiO₂, and missed our mark. Three of those, all by halogens or their atoms, had a stage for which no path to a stable product was found, and the other five were off by 0.8 eV on average (about 80%). RPBE has no dispersion term, so can put a state that dispersion binds, as it does a large adsorbed molecule, far too high. The methods' agreement is therefore also counted without it. A value “on a cluster” is a hybrid's on the slab, corrected to the named method on a cluster that is cut from it, and so isn't independent of that hybrid's."], "members": [{"member": "to *Si (a back bond)", "r²SCAN+rVV10": -0.16, "CCSD(T) on a cluster": -0.15, "HSE06-D3(BJ)": -0.16, "rev-vdW-DF2": -0.14, "RPBE": 0.07, "ωB97M-V": -0.16}, {"member": "to *SiCl (a dimer bond)", "note": "Its own record lists a doubt.", "r²SCAN+rVV10": -0.15, "CCSD(T) on a cluster": -0.15, "HSE06-D3(BJ)": -0.17, "rev-vdW-DF2": -0.14, "RPBE": 0.04, "ωB97M-V": -0.15}], "agreement": {"margin": 0.03, "all methods but CCSD(T) on a cluster and RPBE": {"on_each_member's_sign": {"agree": 2, "disagree": 0}, "on_each_pair's_order": {"agree": 0, "disagree": 0, "too_close_to_tell": 1}}, "all methods": {"on_each_member's_sign": {"agree": 0, "disagree": 2}, "on_each_pair's_order": {"agree": 0, "disagree": 0, "too_close_to_tell": 1}}, "HSE06-D3(BJ) against r²SCAN+rVV10": {"on_each_member's_sign": {"agree": 2, "disagree": 0}, "on_each_pair's_order": {"agree": 0, "disagree": 0, "too_close_to_tell": 1}, "mean_difference": -0.01, "mean_absolute_difference_as_percent_of_the_mean_size": 6.5, "mean_absolute_difference_in_changes_between_members_as_percent_of_their_mean_size": null}, "rev-vdW-DF2 against r²SCAN+rVV10": {"on_each_member's_sign": {"agree": 2, "disagree": 0}, "on_each_pair's_order": {"agree": 0, "disagree": 0, "too_close_to_tell": 1}, "mean_difference": 0.015, "mean_absolute_difference_as_percent_of_the_mean_size": 9.7, "mean_absolute_difference_in_changes_between_members_as_percent_of_their_mean_size": null}, "ωB97M-V against r²SCAN+rVV10": {"on_each_member's_sign": {"agree": 2, "disagree": 0}, "on_each_pair's_order": {"agree": 0, "disagree": 0, "too_close_to_tell": 1}, "mean_difference": 0.0, "mean_absolute_difference_as_percent_of_the_mean_size": 0.0, "mean_absolute_difference_in_changes_between_members_as_percent_of_their_mean_size": null}, "CCSD(T) on a cluster against r²SCAN+rVV10": {"on_each_member's_sign": {"agree": 2, "disagree": 0}, "on_each_pair's_order": {"agree": 0, "disagree": 0, "too_close_to_tell": 1}, "mean_difference": 0.005, "mean_absolute_difference_as_percent_of_the_mean_size": 3.2, "mean_absolute_difference_in_changes_between_members_as_percent_of_their_mean_size": null}, "RPBE against r²SCAN+rVV10": {"on_each_member's_sign": {"agree": 0, "disagree": 2}, "on_each_pair's_order": {"agree": 0, "disagree": 0, "too_close_to_tell": 1}, "mean_difference": 0.21, "mean_absolute_difference_as_percent_of_the_mean_size": 135.5, "mean_absolute_difference_in_changes_between_members_as_percent_of_their_mean_size": null}}}, {"quantity": "the reaction energy, in eV", "methods_and_checks": ["Plane-wave PAW DFT on slabs in the DFT code, with no zero-point terms. A learned potential proposed the structures, r²SCAN+rVV10 converged them, and any other method is a single point on those. Where 17 saddles from the same search were set against experiments, mostly for small molecules on silicon and metals, r²SCAN+rVV10's energy from the gas was off by 0.38 eV on average (70% of their mean size), and too low in 16. Against seven measured activation energies of eliminations from silanes, halodisilanes and germanes in the gas, r²SCAN+rVV10 with zero-point terms was off by 0.18 eV on average (8%), and missed our mark on the changes between like reactions (0.28 eV off, or about 100% of their mean size). On those molecules ωB97M-V (7%) and CCSD(T) (5%) met our marks. The highest step of one atom's removal didn't predict the measured activation energies of eight whole etches of Si and SiO₂, and missed our mark. Three of those, all by halogens or their atoms, had a stage for which no path to a stable product was found, and the other five were off by 0.8 eV on average (about 80%). RPBE has no dispersion term, so can put a state that dispersion binds, as it does a large adsorbed molecule, far too high. The methods' agreement is therefore also counted without it. A value “on a cluster” is a hybrid's on the slab, corrected to the named method on a cluster that is cut from it, and so isn't independent of that hybrid's."], "members": [{"member": "to *Si (a back bond)", "r²SCAN+rVV10": 0.13, "CCSD(T) on a cluster": 0.15, "HSE06-D3(BJ)": 0.21, "rev-vdW-DF2": 0.17, "RPBE": 0.96, "ωB97M-V": 0.03}, {"member": "to *SiCl (a dimer bond)", "note": "Its own record lists a doubt. It's to the lowest product found. The path's own is -0.10 eV in r²SCAN+rVV10. ", "r²SCAN+rVV10": -0.37, "CCSD(T) on a cluster": -0.43, "HSE06-D3(BJ)": -0.35, "rev-vdW-DF2": -0.28, "RPBE": 0.66, "ωB97M-V": -0.53}], "agreement": {"margin": 0.03, "all methods but CCSD(T) on a cluster and RPBE": {"on_each_member's_sign": {"agree": 1, "disagree": 0, "too_close_to_tell": 1}, "on_each_pair's_order": {"agree": 1, "disagree": 0}}, "all methods": {"on_each_member's_sign": {"agree": 0, "disagree": 1, "too_close_to_tell": 1}, "on_each_pair's_order": {"agree": 1, "disagree": 0}}, "HSE06-D3(BJ) against r²SCAN+rVV10": {"on_each_member's_sign": {"agree": 2, "disagree": 0}, "on_each_pair's_order": {"agree": 1, "disagree": 0}, "mean_difference": 0.05, "mean_absolute_difference_as_percent_of_the_mean_size": 20.0, "mean_absolute_difference_in_changes_between_members_as_percent_of_their_mean_size": 12.0}, "rev-vdW-DF2 against r²SCAN+rVV10": {"on_each_member's_sign": {"agree": 2, "disagree": 0}, "on_each_pair's_order": {"agree": 1, "disagree": 0}, "mean_difference": 0.065, "mean_absolute_difference_as_percent_of_the_mean_size": 26.0, "mean_absolute_difference_in_changes_between_members_as_percent_of_their_mean_size": 10.0}, "ωB97M-V against r²SCAN+rVV10": {"on_each_member's_sign": {"agree": 1, "disagree": 0, "too_close_to_tell": 1}, "on_each_pair's_order": {"agree": 1, "disagree": 0}, "mean_difference": -0.13, "mean_absolute_difference_as_percent_of_the_mean_size": 52.0, "mean_absolute_difference_in_changes_between_members_as_percent_of_their_mean_size": 12.0}, "CCSD(T) on a cluster against r²SCAN+rVV10": {"on_each_member's_sign": {"agree": 2, "disagree": 0}, "on_each_pair's_order": {"agree": 1, "disagree": 0}, "mean_difference": -0.02, "mean_absolute_difference_as_percent_of_the_mean_size": 16.0, "mean_absolute_difference_in_changes_between_members_as_percent_of_their_mean_size": 16.0}, "RPBE against r²SCAN+rVV10": {"on_each_member's_sign": {"agree": 1, "disagree": 1}, "on_each_pair's_order": {"agree": 1, "disagree": 0}, "mean_difference": 0.93, "mean_absolute_difference_as_percent_of_the_mean_size": 372.0, "mean_absolute_difference_in_changes_between_members_as_percent_of_their_mean_size": 40.0}}}]}